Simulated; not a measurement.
{"formula": "SrPdAgZn", "space_group": "R3m", "property": "plasma frequency and Fermi velocity", "method": {"name": "r²SCAN", "program": "The DFT code and BoltzTraP2 26.3.1", "known_error": "In our tests on 28 metals, its plasma frequencies missed the measured ones by 13% in the median and were mostly too high, most of all in the magnets Fe and FeSn, at 1.7 and 2.6 times the measured."}, "notes": ["BoltzTraP2 interpolated the bands from 638 irreducible k-points. The sums over the Fermi surface are at 300 K, without spin–orbit coupling. The plasma frequency is Drude's, unscreened. All electrons are taken to have one mean free path λ, which isn't calculated. Correlations that make electrons heavier are left out."], "values": {"plasma_frequency_eV": 5.49, "rms_fermi_velocity_1e5_m_per_s": 8.23, "resistivity_times_mean_free_path_1e-16_ohm_m2": 14.3, "lowest_plasma_frequency_eV": 3.63, "highest_plasma_frequency_eV": 6.21, "resistivity_times_mean_free_path_along_best_axis_1e-16_ohm_m2": 11.8, "resistivity_times_mean_free_path_along_worst_axis_1e-16_ohm_m2": 24.5}, "structure": {"cell": {"a": 4.471, "c": 15.895}, "sites": [["Sr", "3a", 0, 0, 0], ["Pd", "3a", 0, 0, 0.1993], ["Ag", "3a", 0, 0, 0.8009], ["Zn", "3a", 0, 0, 0.5144]], "relaxed_in": "r²SCAN", "starting_structure": "a calculated one from the Alexandria database"}, "ground_state": {"method": "r²SCAN", "program": "dft", "energy_above_hull_meV_per_atom": 59, "magnetic_order": "none"}, "notes_on_the_results": {"notes": ["The plasma frequency is 6.21 eV in the ab plane and 3.63 along c, with a root mean square of 5.49. On their own k-mesh, these sums have 0.39 states per eV and atom at the Fermi level.", "The resistivity times λ is 11.8 × 10⁻¹⁶ Ω m² in the ab plane and 24.5 along c, with a harmonic mean of 14.3."]}, "run_times": {"this_property": ["r²SCAN single point with band energies, 4 runs (4 atoms, 675 k-points): from 21 s (bands at 101 k-points) to 50 s (bands at 320 k-points) on 4 vCPUs (Intel Xeon), summing to 2.4 min.", "r²SCAN single point with band energies (4 atoms, 675 k-points, bands at 638 k-points): 17 s on 16 vCPUs (Intel Xeon).", "BoltzTraP2, band interpolation and Boltzmann transport, 3 runs (4 atoms, 3 bands): from 10 s (101 irreducible k-points) to 13 s (638 irreducible k-points) on 4 vCPUs (AMD EPYC), summing to 33 s.", "Together these used 16 vCPU-minutes."]}}